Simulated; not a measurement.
{"formula": "Tl9SmTe6", "space_group": "I4/m", "property": "relaxed structure and formation energy", "method": {"name": "r²SCAN+rVV10", "program": "Our DFT code, and our DFT code for spin–orbit coupling", "known_error": "On compounds with a large volume per atom in our tests, it missed measured formation enthalpies by 0.06 eV per atom and volumes by 1.7% on average. Its competing phases and elements may have used any of our builds. Put on one zero, their energies agreed within 0.13 meV per atom in nine of ten, but about one magnetic run in fifty ended in another state."}, "notes": ["The values with spin–orbit coupling rest on a further run, with no atom moved. All the others leave it out. In our tests on six compounds, our DFT code and VASP differed by 0.01 eV per atom on average in the coupling's effect on the formation energy.", "The hull is built from a list of measured and predicted phases of these elements, in the same method. Most of those were relaxed by a learned potential and then loosely by DFT, which in a few left the potential's cell as it was.", "A label such as Tl1 counts that element's sites, in the structure's order.", "Our list of phases has no other structure of this formula, so none was compared.", "Sm is calculated as trivalent, with its 4f electrons held in the core, so their moment and levels are left out. Its PAW file is pslibrary's, regenerated with an added f projector that was set by agreement with VASP.", "Without spin–orbit coupling, a narrow gap in r²SCAN+rVV10 of a compound of Sb, Te, Hg or Tl can be too wide as well as too narrow.", "With spin–orbit coupling a gap in r²SCAN+rVV10 is usually too narrow, so it needn't be nearer the real one than the gap without."], "caution": "Some of these results are doubtful; see the notes after them.", "structure": {"cell": {"a": 8.895, "c": 13.179}, "sites": [["Tl", "2a", 0, 0, 0], ["Tl", "16i", 0.1382, 0.3445, 0.1602], ["Sm", "2b", 0, 0, 0.5], ["Te", "4e", 0, 0, 0.2626], ["Te", "8h", 0.1748, 0.6511, 0]], "relaxed_in": "r²SCAN+rVV10", "before_relaxation": {"source": "a calculated one from the Materials Project", "space_group": "I4/m", "cell": {"a": 9.046, "c": 13.542}, "sites": [["Tl", "2a", 0, 0, 0], ["Tl", "16i", 0.1401, 0.3447, 0.1583], ["Sm", "2b", 0, 0, 0.5], ["Te", "4e", 0, 0, 0.2641], ["Te", "8h", 0.1775, 0.6501, 0]]}}, "values": {"formation_energy_eV_per_atom": -0.576, "energy_above_hull_meV_per_atom": 0, "band_gap_eV": 0.67, "gap_is_direct": false, "least_direct_gap_eV": 0.97, "density_g_per_cm3": 8.77, "volume_Å3_per_atom": 32.59, "magnetic_order_without_4f_moments": "none", "formation_energy_with_spin_orbit_eV_per_atom": -0.52, "band_gap_with_spin_orbit_eV": 0.45, "least_direct_gap_with_spin_orbit_eV": 0.74, "dimensions_of_bonding": 3, "is_polar": false, "nearest_neighbours_Å": {"Sm–Te": 3.13, "Tl–Te": 3.2}, "neighbours": {"Tl1": "6 Te (2 at 3.46 and 4 at 3.47 Å) [TlTe₆ octahedron]", "Tl2": "5 Te at 3.20 to 3.65 Å and 4 Tl (1 at 3.52, 2 at 3.53 and 1 at 3.70 Å)", "Sm": "6 Te (2 at 3.13 and 4 at 3.19 Å) [SmTe₆ octahedron]", "Te1": "1 Sm at 3.13 Å and 9 Tl (1 at 3.46, 4 at 3.57 and 4 at 3.65 Å)", "Te2": "1 Sm at 3.19 Å and 7 Tl at 3.20 to 3.49 Å"}, "lowest_mixture_of_other_formulas": [{"formula": "Tl2Te", "space_group": "C2/c", "share_of_atoms": 0.75, "formation_energy_eV_per_atom": -0.342, "structure_is_from": "the Materials Project"}, {"formula": "TlSmTe2", "space_group": "R-3m", "share_of_atoms": 0.25, "formation_energy_eV_per_atom": -1.25, "structure_is_from": "the Materials Project"}], "energy_above_that_mixture_meV_per_atom": -7}, "notes_on_the_results": {"notes": ["DFT reaches this structure both by itself and after a learned potential has taken the relaxation's first steps. No distortion of lower symmetry was looked for, except any that an order of spins or orbitals brings, so the crystal may be unstable against one.", "With a gap as narrow as this crystal's, r²SCAN+rVV10 can put the wrong valley lowest, as it does in Ge.", "Through its 6 Te, Tl1 shares faces with 8 Tl, and corners with 16 Tl (Tl–Te–Tl 106 to 131°) and 6 Sm. Through its 5 Te, Tl2 shares faces with 2 Tl and 1 Sm, edges with 7 Tl, and corners with 14 Tl (Tl–Te–Tl 59 to 155°) and 2 Sm. Through its 6 Te, Sm shares faces with 8 Tl, and corners with 22 Tl.", "The formation energy is relative to hcp Tl, rhombohedral Sm (with weak antiferromagnetic 5d moments in r²SCAN+rVV10; another order or stacking of that metal may lie slightly lower) and trigonal Te.", "The relaxed crystal is itself among the listed phases, one from the Materials Project, and the Materials Project or the COD lists a sample in its space group.", "Formation energies here have false steps from one lanthanide to the next. The energy above the hull mostly cancels these steps. These calculations overstate the lanthanides' contraction. In our r²SCAN tests against measured cells, insulators' volumes were typically 2% too large with Pr or Nd and 1 to 2% too small with Dy to Tm, against 0.5% too large with Y, La or Lu. Sm's empty 4f level may really lie below the conduction band, and narrow the gap.", "No moments survive from a start with parallel spins.", "The band gap is indirect, from Γ to a point near k = (0, 0, 0.39). At their nearest, the two edges' k-points lie 0.19 Å⁻¹ apart. The least direct gap lies at a point near k = (0, 0, 0.27). Here k is in the reciprocal axes of the conventional cell.", "The earlier builds can't add it with PAW files that hold 4f electrons in the core. The two runs' gaps are 0.45 eV with the coupling and 0.67 eV without it, and the gap that is given adds that change to the ground state's own."]}, "run_times": {"relaxation_and_ground_state": ["The learned potential PET-OMat, first guess at the structure, which DFT may not use (16 atoms): 12 s on 4 vCPUs (AMD EPYC).", "Our DFT code, r²SCAN+rVV10 single point, 2 runs (16 atoms, 16 k-points, spin-polarised): 16 to 18 s each on 4 vCPUs (AMD EPYC).", "Our DFT code, r²SCAN+rVV10 single point, 2 runs (16 atoms, 128 k-points): 11 s each on 16 vCPUs (AMD EPYC).", "Our DFT code, r²SCAN+rVV10 relaxation, 3 runs (16 atoms): from 9 s (75 k-points, 2 steps) to 19 s (4×4×4 k-mesh, 7 steps) on 16 vCPUs (AMD EPYC), summing to 38 s.", "Our DFT code, r²SCAN+rVV10 single point with band energies, 3 runs (16 atoms, 4×4×4 k-mesh): from 11 s (bands at 13 k-points) to 15 s (bands at 42 k-points) on 16 vCPUs (AMD EPYC), summing to 40 s.", "Our DFT code, r²SCAN+rVV10 single point with band energies (16 atoms, 3×3×3 k-mesh, bands at 10 k-points): 27 s on 4 vCPUs (Intel Xeon).", "Our DFT code, r²SCAN+rVV10+SOC single point with band energies (16 atoms, 3×3×3 k-mesh, bands at 10 k-points, with a search for the band edges over many further k-points): 6.0 min on 4 vCPUs (Intel Xeon).", "Together these used 56 vCPU-minutes."]}}